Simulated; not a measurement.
{"formula": "ZrNiP2", "space_group": "P4/nmm", "property": "relaxed structure and formation energy", "method": {"name": "r²SCAN", "program": "dft", "known_error": "On compounds other than oxides and halides in our tests, it missed measured formation enthalpies by 0.06 eV per atom and volumes by 1.6% on average. Its competing phases and elements may have used any of our builds. Put on one zero, their energies agreed within 0.13 meV per atom in nine of ten, but about one magnetic run in fifty ended in another state."}, "notes": ["A learned potential took the relaxation's first steps, and DFT finished it. No distortion of lower symmetry was looked for, except any that an order of spins or orbitals brings, so the crystal may be unstable against one.", "The hull is built from a list of measured and predicted phases of these elements, in the same method. Most of those were relaxed by a learned potential and then loosely by DFT, which in a few left the potential's cell as it was.", "In our tests the cohesive energies of 22 transition metals missed by 0.4 eV per atom on average, and a compound carries its elements' errors in proportion.", "The states at the Fermi level are averaged over about 0.1 eV.", "A label such as P1 counts that element's sites, in the structure's order.", "The formation energy is relative to ω-Zr (lower in r²SCAN than its usual form), ferromagnetic fcc Ni and black P (measured enthalpies usually start from red P or else from white P, which lies higher).", "Our list of phases has no other structure of this formula, so none was compared."], "structure": {"origin_choice": 2, "cell": {"a": 3.597, "c": 8.942}, "sites": [["Zr", "2c", 0.25, 0.25, 0.2695], ["Ni", "2a", 0.75, 0.25, 0], ["P", "2b", 0.75, 0.25, 0.5], ["P", "2c", 0.25, 0.25, 0.8469]], "relaxed_in": "r²SCAN", "before_relaxation": {"source": "a calculated one from the Materials Project", "space_group": "P4/nmm", "origin_choice": 2, "cell": {"a": 3.593, "c": 8.952}, "sites": [["Zr", "2c", 0.25, 0.25, 0.2696], ["Ni", "2a", 0.75, 0.25, 0], ["P", "2b", 0.75, 0.25, 0.5], ["P", "2c", 0.25, 0.25, 0.8469]]}}, "values": {"formation_energy_eV_per_atom": -1.027, "energy_above_hull_meV_per_atom": 25, "cohesive_energy_eV_per_atom": 5.31, "band_gap_eV": 0.0, "states_at_fermi_level_per_eV_per_atom": 0.25, "unenhanced_sommerfeld_coefficient_mJ_per_K2_per_mol_of_atoms": 0.6, "density_g_per_cm3": 6.08, "volume_Å3_per_atom": 14.47, "magnetic_order": "none", "dimensions_of_bonding": 3, "is_polar": false, "nearest_neighbours_Å": {"Ni–P": 2.26, "P–P": 2.54, "Zr–P": 2.74}, "neighbours": {"Zr": "8 P (4 at 2.74 and 4 at 2.75 Å), 4 Ni at 3.01 Å and 4 Zr at 3.60 Å", "Ni": "4 P at 2.26 Å, 4 Ni at 2.54 Å and 4 Zr at 3.01 Å [NiP₄ tetrahedron, angles 105 to 112°]", "P1": "4 P at 2.54 Å and 4 Zr at 2.74 Å", "P2": "4 Ni at 2.26 Å and 4 Zr at 2.75 Å"}, "lowest_mixture_of_other_formulas": [{"formula": "Zr2Ni3P3", "space_group": "Pnma", "share_of_atoms": 0.4, "formation_energy_eV_per_atom": -1.135, "structure_is_from": "the Materials Project"}, {"formula": "ZrP", "space_group": "P6_3/mmc", "share_of_atoms": 0.3, "formation_energy_eV_per_atom": -1.557, "structure_is_from": "the Materials Project"}, {"formula": "NiP2", "space_group": "Pnnm", "share_of_atoms": 0.3, "formation_energy_eV_per_atom": -0.436, "structure_is_by_analogy": true}], "energy_above_that_mixture_meV_per_atom": 25}, "notes_on_the_results": {"notes": ["Through its 8 P, Zr shares faces with 4 Zr, edges with 4 Zr and 4 Ni, and corners with 4 Zr and 8 Ni. Through its 4 P, Ni shares edges with 4 Zr and 4 Ni, and corners with 8 Zr and 4 Ni (Ni–P–Ni 105°).", "The NiP₂ in the mixture lies 20 meV per atom below a measured form, which is in space group C2/c (COD 1526196).", "The relaxed crystal is itself among the listed phases, one from the Materials Project, and the Materials Project or the COD lists a sample in its space group.", "No lower state came from starting with parallel or opposed spins.", "Its electrons could fill whole bands, but these overlap the next by at least 1.62 eV."]}, "run_times": {"relaxation_and_ground_state": ["r²SCAN single point, 10 runs: from 6 s (8 atoms, 300 k-points, light settings) to 26 s (16 atoms, 144 k-points, spin-polarised, light settings) on 4 vCPUs, summing to 2.1 min.", "r²SCAN single point, 2 runs (16 atoms, spin-polarised, light settings): 10 s (147 k-points) and 11 s (150 k-points) on 16 vCPUs (AMD EPYC).", "r²SCAN relaxation (8 atoms, 384 k-points, 5 steps): 16 s on 4 vCPUs (Intel Xeon).", "r²SCAN single point with band energies (8 atoms, 384 k-points, bands at 186 k-points): 17 s on 4 vCPUs (Intel Xeon).", "Together these used 16 vCPU-minutes."]}}